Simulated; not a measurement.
{"property": "core-level binding energies and their shifts (XPS)", "surface": "bare RuAl(110)", "species": "Ti(OMe)4 (tetramethoxotitanium), adsorbed whole. Its Ti is bonded to 1 Ru of the surface; 1 of its O is bonded to 1 Ru of the surface; 2 of its O are each bonded to 1 Al of the surface.", "structure_from": "r²SCAN+rVV10 in our DFT code relaxed it, after a search with a learned potential. It's the lowest structure found in which the adsorbate stays whole, and its reactions, which may lead lower, weren't searched for. In that functional it lies at -2.76 eV from the clean slab and the free adsorbate.", "series": ["Core levels after adsorption of compounds of Ti on bare RuAl(110), changing the ligands", "Core levels after adsorption of Ti(OMe)4 on bare silicides and aluminides, changing the compound"], "slab": "The slab was cut from the bulk crystal, with 4 atomic layers. The lowest 2 are held at the bulk's places. Here its cell has 32 Ru, 32 Al, Ti, 4 C, 4 O and 12 H in all, on 1.00 nm², which makes 1.00 of the added species per nm².", "definition": "A binding energy is the energy that takes one electron out of that atom's core shell, with the other electrons relaxed and the nuclei held, as in the main line of an X-ray photoelectron spectrum (XPS). It counts from the Fermi level. For a shift from a gas, the clean face's work function is added. A shift is this line less the other, so that a positive one is a higher binding energy. Its initial-state part is the change in the depth of the shell's Kohn–Sham level without a hole, and its final-state part is the rest, which is negative where the hole is better screened. Satellites, multiplets and vibrations are left out.", "method": "Plane-wave PAW DFT in VASP 6.6.1, in r²SCAN, RPBE and PBEsol, all on that one structure, with a cutoff of 450 eV, real-space projectors, Gaussian smearing of 0.15 eV, a Γ-centred 3×3 mesh, and the Coulomb kernel cut off across the vacuum. The PAW files are Ru, Al_GW, Ti_sv, C, O and H. Each energy is the difference of two self-consistent total energies, with and without the hole (ΔSCF). The hole is spherical and has no spin, and the rest of the core is frozen. The runs have no spin. The electron goes to the Fermi level. Our own classical correction, for a charge and its mirror image with the calculated dipole, takes out the repulsion of the hole's periodic images. Charges are Bader's, from critic2, and count the hole's own. They're only a rough guide to a shift, since a hole makes its atom's basin swell, and the border between two atoms of one element moves easily. So a species' gain of Bader electrons overstates what the hole draws from the slab, most of all where its atom is bonded to the surface. A bond here is a distance within about 0.4 Å of the sum of two covalent radii.", "scale": "The calculation gives only differences, so each functional is made to match one measured line of each element, which no shift depends on: Ti 2p3/2 at 453.8 eV from the Fermi level in titanium (as given by the X-Ray Data Booklet); O 1s at 539.9 eV in H2O gas (as given by Ozaki et al., 2016); C 1s at 290.84 eV in CH4 gas (as given by Wang and Chong, 2025); Ru 3d5/2 at 280 eV from the Fermi level in ruthenium (as given by the X-Ray Data Booklet); Al 2p3/2 at 72.7 eV from the Fermi level in aluminium (as given by Preobrajenski et al., 2021).", "known_errors": "Our lab check was on faces of metals, clean and with atoms or small molecules. r²SCAN missed 19 measured shifts of the substrate's own top atoms by 0.07 eV on average, or 20% of their mean size (RPBE by 0.06 eV and PBEsol by 0.06 eV), and by 0.1 at most, and had the right sign in 15 of the 15 of 0.2 eV or more. It missed 34 binding energies by 0.20 eV on average, or 0.05% (RPBE by 0.26 eV and PBEsol by 0.27 eV), and by 0.7 at most. In a change of those from one species or surface to another it missed by 0.29 eV, or 23% of the changes' mean size. That met our own marks. It had no case like this one, with such a species on this sort of substrate, so these values' errors may be larger. A transition metal's own line in a compound is less sure: r²SCAN missed 6 measured shifts of Ti, Cr, Fe and Co between gases by 0.45 eV on average, or 18% (HSE06 by 0.30 eV). The scale of Ti, Ru and Al is set in a metallic crystal, and carries over to other materials less well. On such scales r²SCAN's binding energies of gases were off from measurements by -0.1 to +0.1 eV for Sn, -1.2 to -0.3 eV for Ti, -1.1 to -0.3 eV for Cr, +0.3 to +0.4 eV for Fe and +0.2 to +0.9 eV for Co (at most 0.3%), and no other element was tested. A distance between such a line and another element's has that error too, and shifts between like compounds should be surer. On the molecules by which we chose the PAW files, r²SCAN's shifts differed on average from those of all-electron PySCF, whose whole core relaxes, by 0.09 eV for Ti (3%; 3 molecules; 0.10 eV in the final-state part alone), 0.03 eV for O (2%; 8 molecules; 0.05 eV in the final-state part alone), 0.05 eV for C (1%; 10 molecules; 0.03 eV in the final-state part alone), 0.34 eV for Ru (5%; 3 molecules; 0.07 eV in the final-state part alone) and 0.15 eV for Al (6%; 6 molecules; 0.09 eV in the final-state part alone). In tests on Al, Cu or Ru, a line moved by 0.02 eV on average and 0.07 at most with the holes twice as far apart, at the same coverage (6 holes, in PBEsol); by 0.01 eV on average and 0.02 at most with a finer k-mesh (6 holes, in PBEsol); by 0.04 eV on average and 0.14 at most with a cutoff of 600 eV and exact projectors (6 holes, in r²SCAN). At the top of a tall species the holes' distance moved one by 0.11 eV. No thicker slab of a metal was tested. No shift of a surface species from a free molecule was checked against measurements, and such a one also has the error of the face's vacuum level. The lines are for this coverage, and include the field of the species in the other cells. In three PBEsol tests outside metals, a quarter of the coverage moved a line by 0.14 to 0.37 eV, or 14 to 27% of the species' change to the vacuum level. A line also depends on its structure: bonds 0.02 Å shorter moved one molecule's Hf 4f by 0.22 eV.", "substrate": {"about": "Its own lines are of a hole in a supercell of 128 atoms of the bulk crystal, at the slab's calculated lattice. The scales' crystals have lattices of their own, so even a pure metal's line can differ a little from the one that sets its scale.", "binding_energy_eV": {"Ru 3d5/2": {"r²SCAN": 278.67, "RPBE": 278.71, "PBEsol": 278.68}, "Al 2p3/2": {"r²SCAN": 71.62, "RPBE": 71.71, "PBEsol": 71.67}}, "clean_face's_work_function_eV": {"r²SCAN": 4.75, "RPBE": 4.58, "PBEsol": 4.8}, "work_function_with_the_species_in_r²SCAN_eV": 3.83}, "lines": [{"line": "Ti 2p3/2", "atom": "Ti1", "which_is": "Ti in Ti(OMe)4, bonded to 4 O, and to Ru of the surface", "atoms_like_it_with_itself": 1, "bond_lengths_ang": {"O": [1.81, 1.97, 2.07, 2.07], "surface Ru": [2.37]}, "height_over_the_clean_face's_outermost_heavy_atom_ang": 2.0, "doubt": "So cases with and without spin compare poorly.", "binding_energy_eV": {"RPBE": 455.12, "PBEsol": 455.07}, "shifts": [{"from": "free Ti(OMe)4's Ti bonded to 4 O", "eV": {"RPBE": -2.67, "PBEsol": -2.44}, "initial-state_part_in_r²SCAN_eV": 0.57, "final-state_part_in_r²SCAN_eV": -3.29}], "in_r²SCAN": {"bader_charge_without_and_with_the_hole_e": [1.92, 1.58], "species'_gain_of_bader_electrons_with_the_hole": 1.12, "correction_for_the_hole's_images_already_included_eV": 0.0}}, {"line": "O 1s", "atom": "O2", "which_is": "O in Ti(OMe)4, bonded to C and Ti, and to Al of the surface", "atoms_like_it_with_itself": 2, "bond_lengths_ang": {"C": [1.42], "Ti": [2.07], "surface Al": [1.87]}, "height_over_the_clean_face's_outermost_heavy_atom_ang": 2.0, "binding_energy_eV": {"r²SCAN": 531.25, "RPBE": 531.23, "PBEsol": 531.37}, "shifts": [{"from": "free Ti(OMe)4's O bonded to C and Ti", "eV": {"r²SCAN": -0.9, "RPBE": -0.96, "PBEsol": -0.83}, "initial-state_part_in_r²SCAN_eV": 1.2, "final-state_part_in_r²SCAN_eV": -2.1}], "in_r²SCAN": {"bader_charge_without_and_with_the_hole_e": [-1.35, -0.82], "species'_gain_of_bader_electrons_with_the_hole": 0.48, "correction_for_the_hole's_images_already_included_eV": -0.02}}, {"line": "C 1s", "atom": "C3", "which_is": "C in Ti(OMe)4, bonded to 3 H and O", "atoms_like_it_with_itself": 3, "bond_lengths_ang": {"H": [1.09, 1.1, 1.1], "O": [1.42]}, "height_over_the_clean_face's_outermost_heavy_atom_ang": 3.0, "binding_energy_eV": {"r²SCAN": 285.92, "RPBE": 285.87, "PBEsol": 285.8}, "shifts": [{"from": "free Ti(OMe)4's C bonded to 3 H and O", "eV": {"r²SCAN": -1.29, "RPBE": -1.39, "PBEsol": -1.29}, "initial-state_part_in_r²SCAN_eV": 0.87, "final-state_part_in_r²SCAN_eV": -2.16}], "in_r²SCAN": {"bader_charge_without_and_with_the_hole_e": [0.5, -0.6], "species'_gain_of_bader_electrons_with_the_hole": 0.51, "range_of_the_like_atoms'_initial-state_shifts_from_this_one_eV": [-0.07, 0.0], "correction_for_the_hole's_images_already_included_eV": -0.05}}, {"line": "C 1s", "atom": "C4", "which_is": "C in Ti(OMe)4, bonded to 3 H and O", "atoms_like_it_with_itself": 1, "bond_lengths_ang": {"H": [1.09, 1.09, 1.13], "O": [1.4]}, "height_over_the_clean_face's_outermost_heavy_atom_ang": 2.7, "binding_energy_eV": {"r²SCAN": 285.86, "RPBE": 285.79, "PBEsol": 285.76}, "shifts": [{"from": "free Ti(OMe)4's C bonded to 3 H and O", "eV": {"r²SCAN": -1.34, "RPBE": -1.46, "PBEsol": -1.33}, "initial-state_part_in_r²SCAN_eV": 1.32, "final-state_part_in_r²SCAN_eV": -2.66}], "in_r²SCAN": {"bader_charge_without_and_with_the_hole_e": [0.53, -0.55], "species'_gain_of_bader_electrons_with_the_hole": 0.52, "correction_for_the_hole's_images_already_included_eV": -0.02}}, {"line": "O 1s", "atom": "O5", "which_is": "O in Ti(OMe)4, bonded to C and Ti, and to Ru of the surface", "atoms_like_it_with_itself": 1, "bond_lengths_ang": {"C": [1.41], "Ti": [1.97], "surface Ru": [2.11]}, "height_over_the_clean_face's_outermost_heavy_atom_ang": 2.2, "binding_energy_eV": {"r²SCAN": 531.1, "RPBE": 531.12, "PBEsol": 531.32}, "shifts": [{"from": "free Ti(OMe)4's O bonded to C and Ti", "eV": {"r²SCAN": -1.04, "RPBE": -1.06, "PBEsol": -0.88}, "initial-state_part_in_r²SCAN_eV": 1.39, "final-state_part_in_r²SCAN_eV": -2.43}], "in_r²SCAN": {"bader_charge_without_and_with_the_hole_e": [-1.15, -0.73], "species'_gain_of_bader_electrons_with_the_hole": 0.6, "correction_for_the_hole's_images_already_included_eV": -0.02}}, {"line": "O 1s", "atom": "O6", "which_is": "O in Ti(OMe)4, bonded to C and Ti", "atoms_like_it_with_itself": 1, "bond_lengths_ang": {"C": [1.4], "Ti": [1.81]}, "height_over_the_clean_face's_outermost_heavy_atom_ang": 3.3, "binding_energy_eV": {"r²SCAN": 530.94, "RPBE": 530.92, "PBEsol": 531.06}, "shifts": [{"from": "free Ti(OMe)4's O bonded to C and Ti", "eV": {"r²SCAN": -1.22, "RPBE": -1.27, "PBEsol": -1.14}, "initial-state_part_in_r²SCAN_eV": 0.86, "final-state_part_in_r²SCAN_eV": -2.08}], "in_r²SCAN": {"bader_charge_without_and_with_the_hole_e": [-1.16, -0.7], "species'_gain_of_bader_electrons_with_the_hole": 0.63, "correction_for_the_hole's_images_already_included_eV": -0.06}}, {"line": "Ru 3d5/2", "atom": "Ru7", "which_is": "surface Ru bonded to 6 Al and 4 Ru, and to Ti of the species", "atoms_like_it_with_itself": 1, "bond_lengths_ang": {"Al": [2.54, 2.56, 2.6, 2.6, 2.65, 2.66], "Ru": [2.79, 2.85, 2.87, 3.1], "species Ti": [2.37]}, "height_over_the_clean_face's_outermost_heavy_atom_ang": -0.1, "binding_energy_eV": {"r²SCAN": 278.8, "RPBE": 278.84, "PBEsol": 278.81}, "shifts": [{"from": "the substrate's own line", "eV": {"r²SCAN": 0.13, "RPBE": 0.13, "PBEsol": 0.13}, "initial-state_part_in_r²SCAN_eV": 0.06, "final-state_part_in_r²SCAN_eV": 0.07}], "in_r²SCAN": {"bader_charge_without_and_with_the_hole_e": [-1.88, -1.78], "correction_for_the_hole's_images_already_included_eV": 0.0}}, {"line": "Al 2p3/2", "atom": "Al8", "which_is": "surface Al bonded to 6 Ru and Al, and to O of the species", "atoms_like_it_with_itself": 1, "bond_lengths_ang": {"Ru": [2.58, 2.6, 2.61, 2.64, 2.65, 2.67], "Al": [2.95], "species O": [1.87]}, "height_over_the_clean_face's_outermost_heavy_atom_ang": 0.1, "binding_energy_eV": {"r²SCAN": 72.19, "RPBE": 72.26, "PBEsol": 72.22}, "shifts": [{"from": "the substrate's own line", "eV": {"r²SCAN": 0.57, "RPBE": 0.56, "PBEsol": 0.54}, "initial-state_part_in_r²SCAN_eV": 0.58, "final-state_part_in_r²SCAN_eV": -0.01}], "in_r²SCAN": {"bader_charge_without_and_with_the_hole_e": [2.0, 0.79], "correction_for_the_hole's_images_already_included_eV": 0.0}}, {"line": "Ru 3d5/2", "atom": "Ru9", "which_is": "surface Ru bonded to 6 Al and 4 Ru, and to O of the species", "atoms_like_it_with_itself": 1, "bond_lengths_ang": {"Al": [2.55, 2.56, 2.61, 2.62, 2.64, 2.64], "Ru": [2.97, 2.98, 2.98, 3.1], "species O": [2.11]}, "height_over_the_clean_face's_outermost_heavy_atom_ang": 0.0, "binding_energy_eV": {"r²SCAN": 278.84, "RPBE": 278.87, "PBEsol": 278.86}, "shifts": [{"from": "the substrate's own line", "eV": {"r²SCAN": 0.18, "RPBE": 0.16, "PBEsol": 0.18}, "initial-state_part_in_r²SCAN_eV": 0.27, "final-state_part_in_r²SCAN_eV": -0.09}], "in_r²SCAN": {"bader_charge_without_and_with_the_hole_e": [-1.5, -1.39], "correction_for_the_hole's_images_already_included_eV": 0.0}}, {"line": "Al 2p3/2", "atom": "Al10", "which_is": "surface Al bonded to 6 Ru and 2 Al, and to O of the species", "atoms_like_it_with_itself": 1, "bond_lengths_ang": {"Ru": [2.57, 2.61, 2.63, 2.64, 2.66, 2.66], "Al": [3.0, 3.01], "species O": [1.9]}, "height_over_the_clean_face's_outermost_heavy_atom_ang": 0.1, "binding_energy_eV": {"r²SCAN": 72.25, "RPBE": 72.32, "PBEsol": 72.28}, "shifts": [{"from": "the substrate's own line", "eV": {"r²SCAN": 0.63, "RPBE": 0.62, "PBEsol": 0.61}, "initial-state_part_in_r²SCAN_eV": 0.66, "final-state_part_in_r²SCAN_eV": -0.03}], "in_r²SCAN": {"bader_charge_without_and_with_the_hole_e": [1.98, 0.77], "correction_for_the_hole's_images_already_included_eV": 0.0}}], "agreement_of_the_functionals": {"shifts_whose_sign_they_agree_on": 10, "shifts_whose_sign_they_disagree_on": 0, "their_mean_span": "0.10 eV, or 10% of the shifts' mean size"}, "clean_face's_top_atoms'_binding_energies_in_r²SCAN_eV": ["Ru bonded to 6 Al and 4 Ru, 0.0 Å deep: 278.53", "Al bonded to 6 Ru and 4 Al, 0.0 Å deep: 71.71", "Al bonded to 8 Ru and 6 Al, 2.1 Å deep: 71.68", "Ru bonded to 8 Al and 6 Ru, 2.1 Å deep: 278.81"], "structure": {"about": "In Å, with z along the outward normal. The atoms with lines are numbered, and the rest of the species and the slab's nearest atoms follow.", "cell_ang": [[11.907, 0.0, 0.0], [-5.954, 8.42, 0.0], [0.0, 0.0, 21.0]], "atoms": ["Ti1 0.00 0.00 0.00", "O2 0.25 -2.05 -0.06", "C3 1.01 -2.75 0.92", "C4 -0.34 3.08 0.61", "O5 1.97 -0.03 0.12", "O6 -1.30 0.07 1.26", "Ru7 -0.98 0.01 -2.16", "Al8 0.55 -2.13 -1.90", "Ru9 2.11 0.00 -1.99", "Al10 0.59 2.14 -1.90", "H 1.09 -3.81 0.64", "H 2.01 -2.32 1.01", "H 0.50 -2.68 1.89", "C -2.67 -0.09 1.47", "H -3.02 0.60 2.25", "H -2.90 -1.11 1.78", "H -3.24 0.13 0.55", "C 2.85 0.61 1.00", "H 2.81 1.70 0.87", "H 3.87 0.27 0.81", "H 2.58 0.37 2.04", "O 0.36 2.04 -0.01", "H 0.34 3.86 0.96", "H -0.95 2.69 1.44", "H -1.09 3.56 -0.09", "Ru -0.90 4.29 -2.03", "Al -2.44 0.00 -4.23", "Al 3.58 2.08 -2.08", "Al 0.63 0.00 -4.15", "Al 3.57 -2.10 -2.07", "Ru 2.10 4.22 -2.08", "Ru 2.05 -4.22 -2.08", "Ru -0.88 -4.30 -2.08", "Al -2.39 -2.17 -2.05", "Al -2.42 2.17 -2.08", "Ru -0.88 -2.11 -4.09", "Al 3.58 0.00 -4.15", "Ru -0.88 2.11 -4.09", "Ru -3.77 -0.01 -2.03", "Ru 2.07 2.09 -4.11", "Ru 2.06 -2.09 -4.11", "Ru 5.08 -0.01 -2.06", "Al 0.59 4.21 -4.14", "Al 0.59 -4.21 -4.17"]}, "run_times": ["the ground state of a slab in VASP, in PBEsol and then RPBE and then r²SCAN (85 atoms): 1,113 s on 16 vCPUs (AMD EPYC).", "a core hole of a slab in VASP, in PBEsol and then RPBE and then r²SCAN, 10 runs (85 atoms): 907 to 1,724 s each on 16 vCPUs (AMD EPYC, Intel Xeon)."]}